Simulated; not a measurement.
{"material": "amorphous Hf₅₇Zr₂₇Si₁₆ oxynitride with 18% N", "family": "amorphous high-κ oxides", "design": {"base": "Hf", "second": "Zr", "second_percent": 27, "third": "Si", "third_percent": 16, "fourth": null, "fourth_percent": 0, "nitrogen": 18}, "nominal_atomic_percent": {"Hf": 20.11, "N": 11.65, "O": 53.07, "Si": 5.64, "Zr": 9.52}, "method": "One cell of this glass, which learned potentials quenched from the melt and DFT then relaxed. One cell's values scatter about the glass's. Springs kept the hot anions from pairing. So fast a quench leaves more disorder than a real glass has, and the composition may really crystallise or unmix. VASP then calculated the cells in r²SCAN+rVV10 at one k-point, without spin. A cell counts as relaxed if no force is over 0.15 eV/Å. A learned potential proposes how the ions follow a strain or a field, and directions in which it slides are pinned. That can leave one cell's modulus a fifth too high. The moduli are Voigt's averages, an upper bound. Neighbours are counted within 1.32 times the cation's usual distance to its three nearest anions, and their means are over the cations. The mean bond length averages each kind of bond's median. The formation energy is from the elements' crystals and molecules, whose runs had their own cutoff and k-meshes, with no correction. The electrons' responses are plain r²SCAN's. The spectrum is of independent electrons on a finer mesh, with the empty bands raised by HSE06's shift. Tauc's line is fitted where α is 30,000 to 200,000 per cm, and no gap is given where it ends well below the cells' lowest transitions. The index is at 633 nm, from ε∞ in a finite field, with that spectrum's dispersion.", "check_against_measurements": {"summary": "Against measurements on dense films and bulk glasses of oxides and oxynitrides, this method's mean error, and its root-mean-square error in a change, were: density 1% low and 5% (45 cases); Young's modulus 18% low and 21% (29 cases); index 1% high and 3% (34 cases); dielectric constant κ 3% low and 37% (76 cases); Tauc gap 13% low and 23% (31 cases, and 1 with no value). Over amorphous materials of all sorts, they were 1% high and 2% for 50 bond lengths, and 1% high and 13% for 53 coordination numbers. No formation energy or thermal conductivity was compared.", "properties": {"density": {"bar": "met", "least_change_taken_as_resolved": "12%"}, "Young's modulus": {"bar": "missed, with an error in a change of 21% (23% among films), against a bar of 11% and 64% for predicting no change", "least_change_taken_as_resolved": "26%"}, "refractive index": {"bar": "missed, with an error in a change of 4.1% among films, against a bar of 3.5% and 19% for predicting no change", "least_change_taken_as_resolved": "7%"}, "dielectric constant κ": {"bar": "missed, with an error in a change of 37% (45% among films), against a bar of 15% and 90% for predicting no change", "least_change_taken_as_resolved": "57%"}, "Tauc gap": {"bar": "missed, with an error in a change of 23%, against a bar of 9% and 39% for predicting no change", "least_change_taken_as_resolved": "26%"}, "mean bond length": {"bar": "missed, with an error in a change of 2.7% among films, against a bar of 2% and 22% for predicting no change", "least_change_taken_as_resolved": "4%"}, "mean coordination number": {"bar": "missed, with an error in a change of 13% (15% among films), against a bar of 10% and 69% for predicting no change", "least_change_taken_as_resolved": "17%"}}}, "atoms_in_the_cell": {"Hf": 20, "N": 12, "O": 54, "Si": 6, "Zr": 10}, "density_g_per_cm3": 7.488, "youngs_modulus_gpa": 148.494, "mean_coordination": 5.972, "mean_bond_length_angstrom": 2.071, "formation_energy_ev_per_atom": -3.167, "static_dielectric_constant": 17.91, "refractive_index": 2.182, "tauc_gap_ev": 3.846, "bulk_modulus_gpa": 131.828, "shear_modulus_gpa": 56.579, "electronic_dielectric_constant": 4.566, "hse06_gap_between_levels_at_gamma_ev": 4.383, "failures": [], "structure_from_the_learned_potential": {"cubic_cell_side_angstrom": 10.797, "positions_angstrom": {"Hf": [[10.18, 0.231, 1.918], [1.762, 4.461, 10.795], [5.801, 8.134, 8.187], [10.348, 8.874, 4.394], [3.174, 8.855, 6.155], [2.419, 2.698, 7.71], [0.511, 10.752, 7.216], [10.628, 4.748, 8.114], [7.574, 4.534, 6.401], [5.505, 3.811, 3.925], [5.027, 0.618, 3.84], [5.755, 1.938, 6.907], [3.429, 5.722, 6.165], [1.447, 1.034, 4.161], [0.325, 1.518, 10.057], [8.87, 7.794, 7.397], [6.607, 6.604, 1.234], [3.954, 2.023, 1.308], [0.097, 5.577, 5.174], [4.02, 8.291, 3.048]], "N": [[7.018, 0.042, 4.531], [0.923, 3.383, 9.171], [9.575, 4.424, 6.481], [4.938, 8.91, 9.977], [7.318, 6.48, 7.208], [8.532, 6.437, 1.97], [5.274, 5.212, 5.356], [7.073, 2.918, 5.17], [4.17, 1.658, 8.134], [8.417, 3.445, 2.273], [2.091, 9.607, 7.731], [5.849, 2.042, 2.555]], "O": [[1.738, 6.334, 9.843], [5.371, 10.027, 2.144], [10.278, 9.264, 8.4], [6.478, 5.034, 2.618], [4.66, 9.737, 7.424], [4.566, 6.959, 1.472], [1.641, 5.176, 1.974], [10.614, 2.236, 1.192], [3.981, 9.811, 4.521], [5.421, 2.913, 10.77], [9.269, 10.049, 6.157], [6.554, 5.586, 10.376], [3.162, 7.398, 4.541], [10.084, 1.202, 3.879], [4.582, 2.029, 5.221], [9.553, 0.152, 10.724], [3.73, 3.791, 2.793], [6.956, 8.869, 6.46], [1.749, 0.945, 8.807], [1.083, 9.911, 5.418], [1.498, 1.611, 6.202], [1.33, 4.811, 6.847], [2.265, 8.844, 10.072], [6.513, 3.522, 7.912], [9.434, 9.259, 2.543], [8.299, 8.273, 4.47], [4.746, 7.481, 6.449], [10.387, 4.782, 0.524], [7.72, 8.77, 8.868], [2.31, 2.569, 0.43], [2.237, 7.181, 7.051], [3.734, 4.303, 7.647], [1.351, 2.903, 3.507], [7.877, 5.574, 4.583], [3.173, 1.038, 2.954], [6.891, 8.683, 0.915], [10.344, 7.389, 6.001], [9.949, 1.102, 8.387], [8.101, 0.614, 2.085], [0.269, 8.138, 0.732], [1.113, 10.758, 0.571], [10.009, 4.969, 3.485], [2.126, 5.072, 4.585], [3.694, 4.945, 10.624], [6.006, 7.819, 3.402], [4.664, 6.538, 8.844], [6.806, 0.229, 10.505], [0.392, 7.24, 3.649], [4.312, 0.34, 0.2], [2.657, 8.69, 1.687], [0.84, 10.215, 3.056], [8.64, 2.902, 10.512], [10.127, 6.647, 8.558], [7.239, 0.512, 7.287]], "Si": [[9.536, 3.454, 0.977], [7.632, 10.284, 6.008], [5.654, 9.906, 0.406], [2.207, 4.221, 3.194], [8.287, 5.086, 3.029], [1.499, 9.189, 0.707]], "Zr": [[3.601, 10.578, 8.962], [7.05, 2.077, 0.812], [10.55, 6.519, 1.864], [8.148, 1.862, 3.806], [7.449, 9.305, 2.894], [6.491, 7.052, 5.257], [1.096, 7.898, 8.58], [8.477, 10.61, 9.157], [3.658, 7.176, 10.49], [5.233, 4.499, 9.34]]}}, "structure_relaxed_by_dft": {"cubic_cell_side_angstrom": 10.801, "positions_angstrom": {"Hf": [[10.185, 0.222, 1.908], [1.758, 4.479, 10.801], [5.805, 8.128, 8.197], [10.362, 8.885, 4.403], [3.178, 8.858, 6.166], [2.414, 2.705, 7.711], [0.504, 10.783, 7.213], [10.633, 4.773, 8.13], [7.61, 4.517, 6.421], [5.488, 3.807, 3.918], [5.015, 0.606, 3.817], [5.753, 1.929, 6.899], [3.425, 5.735, 6.168], [1.457, 1.02, 4.157], [0.335, 1.536, 10.065], [8.874, 7.787, 7.387], [6.613, 6.604, 1.243], [3.947, 2.044, 1.281], [0.104, 5.591, 5.172], [4.025, 8.278, 3.057]], "N": [[7.013, 0.045, 4.531], [0.926, 3.396, 9.167], [9.608, 4.429, 6.471], [4.953, 8.893, 10.006], [7.32, 6.476, 7.205], [8.534, 6.444, 1.99], [5.252, 5.218, 5.334], [7.072, 2.934, 5.161], [4.173, 1.646, 8.134], [8.422, 3.446, 2.286], [2.084, 9.624, 7.726], [5.841, 2.038, 2.538]], "O": [[1.725, 6.351, 9.867], [5.363, 10.011, 2.153], [10.28, 9.295, 8.396], [6.489, 5.037, 2.632], [4.656, 9.719, 7.451], [4.572, 6.941, 1.488], [1.627, 5.176, 1.98], [10.61, 2.227, 1.199], [3.969, 9.81, 4.518], [5.424, 2.909, 10.759], [9.266, 10.057, 6.156], [6.561, 5.593, 10.381], [3.157, 7.393, 4.554], [10.103, 1.184, 3.877], [4.588, 2.024, 5.209], [9.565, 0.151, 10.727], [3.718, 3.792, 2.778], [6.934, 8.87, 6.456], [1.751, 0.959, 8.801], [1.081, 9.941, 5.412], [1.505, 1.627, 6.197], [1.325, 4.842, 6.86], [2.274, 8.866, 10.075], [6.506, 3.516, 7.901], [9.445, 9.254, 2.559], [8.311, 8.274, 4.496], [4.745, 7.469, 6.458], [10.387, 4.782, 0.524], [7.726, 8.768, 8.847], [2.287, 2.571, 0.402], [2.247, 7.196, 7.075], [3.743, 4.296, 7.648], [1.343, 2.895, 3.506], [7.888, 5.564, 4.609], [3.181, 1.045, 2.936], [6.913, 8.681, 0.94], [10.377, 7.416, 6.014], [9.95, 1.122, 8.387], [8.111, 0.613, 2.092], [0.268, 8.169, 0.731], [1.12, 10.774, 0.565], [10.015, 4.979, 3.486], [2.128, 5.063, 4.588], [3.694, 4.946, 10.634], [6.012, 7.811, 3.411], [4.65, 6.54, 8.851], [6.812, 0.217, 10.519], [0.385, 7.241, 3.655], [4.316, 0.337, 0.207], [2.678, 8.669, 1.67], [0.862, 10.209, 3.031], [8.649, 2.894, 10.524], [10.136, 6.675, 8.567], [7.235, 0.511, 7.287]], "Si": [[9.539, 3.455, 0.993], [7.622, 10.278, 6.01], [5.664, 9.907, 0.413], [2.194, 4.217, 3.192], [8.295, 5.087, 3.044], [1.512, 9.207, 0.713]], "Zr": [[3.593, 10.579, 8.973], [7.054, 2.073, 0.809], [10.546, 6.539, 1.859], [8.169, 1.862, 3.819], [7.464, 9.296, 2.909], [6.475, 7.033, 5.268], [1.094, 7.93, 8.586], [8.5, 10.612, 9.152], [3.659, 7.178, 10.513], [5.236, 4.503, 9.336]]}}, "run_times": ["melt and quench on the learned potential PET-MAD-S 1.6 (with VASP's single points, to correct its pressure), 6 runs (102 to 105 atoms): 4,093 to 10,891 s each on 4 vCPUs (AMD EPYC, Intel Xeon).", "r²SCAN+rVV10 relaxation in VASP, 6 runs (102 to 105 atoms): 217 to 1,092 s each on 16 vCPUs (AMD EPYC, Intel Xeon).", "r²SCAN response to a field in VASP, 4 runs (102 atoms): 1,118 to 1,822 s each on 16 vCPUs (AMD EPYC).", "r²SCAN+rVV10 force constants in VASP, 4 runs (102 atoms): 279 to 1,154 s each on 16 vCPUs (AMD EPYC).", "r²SCAN+rVV10 elastic constants in VASP, 6 runs (102 to 105 atoms): 766 to 1,476 s each on 16 vCPUs (AMD EPYC, Intel Xeon).", "HSE06 levels in VASP, 4 runs (102 atoms): 190 to 318 s each on 16 vCPUs (AMD EPYC, Intel Xeon).", "r²SCAN optical spectrum in VASP, 4 runs (102 atoms): 424 to 794 s each on 16 vCPUs (AMD EPYC, Intel Xeon)."]}